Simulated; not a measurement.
{"formula": "IrPd2Pt", "space_group": "P4mm", "property": "orbital make-up of the electronic states", "method": {"name": "r²SCAN, with Löwdin's projections of the states", "program": "our DFT code", "known_error": "In our tests on 61 crystals, our DFT code and VASP agreed within 0.05 eV on a centre and 1 point on a share nine times in ten, but another choice of orbitals often changes a share by 10 to 60% of itself, and typically moves a centre by 0.1 eV, or by 0.3 for an early metal's d and 0.7 for a metal's p."}, "notes": ["Our DFT code projects the states on free atoms' orbitals, made orthogonal by Löwdin's method, and our own script averages over energy, so counts and shares are approximate.", "A shell's centre is the mean energy of the middle 80% of its filled states, over all its element's atoms, and its marks are the means around their 10% and 90% points. Its count includes its share of the bonds, so a formally empty shell has one too.", "Energies are from the Fermi level, and states are counted down to −12 eV. A shell may have gaps between its marks, so its centre is a mean and needn't be a level. Weight in a distant band can pull a mark far out, and the centre too.", "Densities of states are of both spins, and are converged to about 5%, except beside narrow peaks and in dips. Those at the Fermi level are averaged over about 0.1 eV, so beside a steep edge they take in its tail.", "The rest of the states lies in shells that aren't named, such as most elements' outer s, or in no orbital, as between the atoms. Most metals' empty p shells aren't projected on, so their neighbours' counts and shares take in part of that weight.", "These states are calculated without spin–orbit coupling, which would split Ir 5d and Pt 5d.", "The remaining notes are on the crystal's structure and ground state.", "The magnetic orders were compared without spin–orbit coupling, which is strong on Ir, and can change which is lowest."], "caution": "The crystal's structure or ground state is in some doubt; see the notes after the results.", "structure": {"cell": {"a": 2.764, "c": 7.763}, "sites": [["Ir", "1a", 0, 0, 0], ["Pd", "1a", 0, 0, 0.5004], ["Pd", "1b", 0.5, 0.5, 0.7567], ["Pt", "1b", 0.5, 0.5, 0.2428]], "relaxed_in": "r²SCAN", "starting_structure": "a calculated one from the Alexandria database"}, "values": {"filled_shells": {"Ir 5d": {"electrons_per_atom": 7.8, "centre_eV": -3.44, "lower_mark_eV": -6.3, "upper_mark_eV": -0.6}, "Pd 4d": {"electrons_per_atom": 9.2, "centre_eV": -2.85, "lower_mark_eV": -5.1, "upper_mark_eV": -0.7}, "Pt 5d": {"electrons_per_atom": 8.9, "centre_eV": -3.76, "lower_mark_eV": -6.4, "upper_mark_eV": -0.9}}, "states_at_the_fermi_level_per_eV_per_atom": 1.43, "mean_states_per_eV_per_atom_in_ranges_from_the_fermi_level": {"−1.5 to 0 eV": 1.34, "−0.3 to 0 eV": 1.37, "0 to 0.3 eV": 1.38, "0 to 1.5 eV": 0.67}, "shares_at_the_fermi_level_percent": {"Pd 4d": 37, "Ir 5d": 36, "Pt 5d": 22, "the rest": 5}, "states_at_the_fermi_level_per_eV_per_atom_of_its_element": {"Ir 5d": 2.07, "Pd 4d": 1.06, "Pt 5d": 1.24}}, "ground_state": {"method": "r²SCAN", "program": "our DFT code", "energy_above_hull_meV_per_atom": 88, "magnetic_order": "ferromagnetic", "kind_of_order_is_decided_in_this_method": false}, "notes_on_the_results": {"notes": ["Within 1.5 eV of the Fermi level the density of states, per eV and atom and averaged over about 0.1 eV, is highest (1.44) at the lower end of that range. Within 1.5 eV of the Fermi level it is lowest (0.26) at the upper end of that range.", "The remaining notes are on the crystal's structure and ground state.", "The magnetic order is undecided, since the lowest states are too close to rank with confidence. DFT often gives a metal weak moments that the real one lacks, so this one's may not be real.", "Spin–orbit coupling takes the ground state's largest spin moment from 0.43 to 0.09 μB."]}, "run_times": {"this_property": ["Our DFT code, r²SCAN single point with density of states (4 atoms, 845 k-points, 5,184-point k-mesh for the density of states, spin-polarised): 2.0 min on 4 vCPUs (AMD EPYC)."]}}